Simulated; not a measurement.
{"formula": "Li3TeS3Br", "space_group": "R3m", "property": "band gap", "method": {"name": "HSE06, without phonons or spin–orbit coupling, but for the values that name the coupling", "program": "dft", "known_error": "In our tests on 150 semiconductors to which it gave 1 to 4 eV, HSE06 missed the measured gap by 0.3 eV on average, and was up to about 1 eV too narrow in ionic ones."}, "notes": ["HSE06's band edges were sought on its k-mesh, at points where the ground state's bands lie at or near their edges, and where its own levels pointed to a narrower gap. So a place that symmetry doesn't fix is usually taken from those bands, and is only rough.", "The change that spin–orbit coupling makes to the gap is from HSE06 made self-consistent with it.", "Coordinates of k are in the reciprocal axes of the conventional cell."], "values": {"band_gap_eV": 3.1, "gap_type": "direct", "valence_top_at": "near k = (0, 0, 0.75)", "conduction_bottom_at": "near k = (0, 0, 0.75)", "least_direct_gap_eV": 3.1, "band_gap_with_spin_orbit_eV": 3.06, "least_direct_gap_with_spin_orbit_eV": 3.06}, "structure": {"cell": {"a": 7.748, "c": 11.001}, "sites": [["Li", "9b", 0.1525, 0.8475, 0], ["Te", "3a", 0, 0, 0.6737], ["S", "9b", 0.1575, 0.8425, 0.772], ["Br", "3a", 0, 0, 0.3374]], "relaxed_in": "r²SCAN", "starting_structure": "a calculated one, made by putting other elements into a structure from the Materials Project or the Crystallography Open Database and relaxing it with the learned potential PET-OMat"}, "ground_state": {"method": "r²SCAN", "program": "dft", "energy_above_hull_meV_per_atom": 31, "band_gap_eV": 2.5, "band_gap_with_spin_orbit_eV": 2.46, "magnetic_order": "none"}, "run_times": {"this_property": ["HSE06 single point with band energies, 2 runs (8 atoms): 11 s (3×3×3 k-mesh, bands at 2 k-points) and 18 s (50 k-points, bands at 4 k-points) on 16 vCPUs (Intel Xeon).", "HSE06+SOC single point with band energies (8 atoms, 3×3×3 k-mesh, bands at 2 k-points): 90 s on 16 vCPUs (Intel Xeon).", "Together these used 32 vCPU-minutes."]}}